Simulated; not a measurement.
{"formula": "Th4P3S", "space_group": "R-3m", "property": "Bader charges", "method": {"name": "r²SCAN, with Bader's analysis of the density", "program": "our DFT code", "known_error": "In our tests on over 100 crystals, our DFT code's and VASP's mean charges of an element differed by 0.01 e in the median, and by about 0.3 e at most, in perchlorates, where our DFT code's match a calculation with all the electrons."}, "notes": ["Sites are numbered by element in the order of the structure's list, and are given only where an element's atoms differ by 0.05 e or more.", "A Bader charge is not an oxidation state: in a salt it's usually smaller, and in an alloy it also counts how the atoms share the space.", "Our own script averages the atoms' charges, and gives any maximum of the density on a bond between two like atoms of a non-metal or metalloid to those atoms.", "Electrons between the atoms, as in an electride, count as an atom's unless the density has a maximum there.", "The values leave out spin–orbit coupling."], "caution": "The crystal's structure or ground state is in some doubt; see the notes after the results.", "values": {"mean_charges_e": {"Th": 1.86, "P": -1.93, "S": -1.66}, "charges_of_unlike_sites_e": {"Th1": 1.83, "Th2": 1.89, "P1": -1.89, "P2": -1.95}, "mean_basin_volumes_Å3": {"Th": 22.8, "P": 27.4, "S": 25.0}}, "structure": {"cell": {"a": 4.132, "c": 40.278}, "sites": [["Th", "6c", 0, 0, 0.1251], ["Th", "6c", 0, 0, 0.3757], ["P", "3a", 0, 0, 0], ["P", "6c", 0, 0, 0.249], ["S", "3b", 0, 0, 0.5]], "relaxed_in": "r²SCAN", "starting_structure": "a calculated one from the Alexandria database"}, "ground_state": {"method": "r²SCAN", "program": "our DFT code", "energy_above_hull_meV_per_atom": 6, "magnetic_order": "none"}, "notes_on_the_results": {"notes": ["The remaining notes are on the crystal's structure and ground state.", "The crystal lies 6 meV per atom above another structure of this formula, one built by analogy with a form of Th₄As₃S, in space group P2/c."]}, "run_times": {"this_property": ["Our DFT code, r²SCAN single point with Bader charges (8 atoms, 432 k-points): 23 s on 4 vCPUs (Intel Xeon)."]}}